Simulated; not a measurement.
{"formula": "ScMg4Pt15", "space_group": "P4/mmm", "property": "optical response and colour of a metal", "method": {"name": "r²SCAN", "program": "dft", "known_error": "In our tests on 21 metals, its reflectance near 633 nm missed the measured one by 4 percentage points in the median, but by 19 to 28 in copper, TiN and AuAl₂, and in an earlier test by 38 in VN."}, "notes": ["The spectrum is that of independent particles, without local fields or spin–orbit coupling. The free electrons' damping isn't calculated, but taken as 0.1 eV. The transitions between bands are smeared by 0.1 eV, and their lifetimes, which would smooth peaks and dips, are left out.", "A reflectance is a flat surface's at normal incidence, and the colour is that of its mirror reflection in daylight. They and ε are means over polarisations. The film is free-standing and has that mean ε, and the sunlight is AM1.5G. The sphere is far smaller than the wavelength, and a value for a range is a mean over photon energy. The dip is the lowest clear local minimum from 390 to 750 nm, and its place is only rough.", "The lowest plasmon is taken as the first energy at which ε₁ rises through zero with an ε₂ under 2, or under 5 if that zero is sharp. The strongest peak of energy loss can lie far higher. Over 8 eV ε₁ often grazes zero, so the plasmon can be many eV wide, and another zero could have counted. Its energy hasn't been tested against measurement."], "structure": {"cell": {"a": 3.939, "c": 19.68}, "sites": [["Sc", "1a", 0, 0, 0], ["Mg", "2g", 0, 0, 0.202], ["Mg", "2g", 0, 0, 0.4002], ["Pt", "1c", 0.5, 0.5, 0], ["Pt", "2e", 0, 0.5, 0.5], ["Pt", "2h", 0.5, 0.5, 0.2013], ["Pt", "2h", 0.5, 0.5, 0.4006], ["Pt", "4i", 0, 0.5, 0.1017], ["Pt", "4i", 0, 0.5, 0.3009]], "relaxed_in": "r²SCAN", "starting_structure": "a guess, made by putting other elements into another crystal's structure, and relaxing or resizing it with learned potentials"}, "values": {"unscreened_plasma_energy_of_free_electrons_eV": 5.31, "least_unscreened_plasma_energy_over_polarisations_eV": 4.48, "polarisation_of_plasmon_and_onset": "across c", "lowest_plasmon_eV": 20.24, "interband_onset_eV": null, "reflectance_percent": {"450 nm": 66, "550 nm": 65, "633 nm": 57, "650 nm": 58}, "permittivity_at_633_nm": {"ε1": -0.28, "ε2": 25}, "dip_in_reflectance": {"wavelength_nm": 620, "reflectance_percent": 57}, "interband_ε2": {"0.5 eV": 49, "0.75 eV": 36, "1 eV": 36, "1.25 eV": 32, "1.5 eV": 29, "2 eV": 26, "3 eV": 14, "5 eV": 6.3}, "plasmonic_quality_−ε1/ε2_at_633_nm": 0.01, "colour_CIELAB": {"L*": 84, "a*": -4, "b*": -2, "C*": 5}, "sunlight_absorbed_by_an_opaque_piece_percent": 33, "daylight_through_a_10_nm_film_percent": 14, "width_of_hyperbolic_range_eV": 0.0, "absorption_of_a_small_sphere_in_water_um2_per_um3": {"400 to 700 nm": 12, "700 to 1350 nm": 4.4}, "mean_interband_ε2_from_800_to_2500_nm": 34}, "ground_state": {"method": "r²SCAN", "program": "dft", "energy_above_hull_meV_per_atom": 2, "magnetic_order": "none"}, "notes_on_the_results": {"notes": ["The free electrons' plasma energy is 5.31 eV (5.7 across c and 4.5 along c). The plasmon is given for light polarised across c, where the crystal conducts best. That polarisation's ε₁ first rises through zero at 1.98 eV, but with an ε₂ of 25 that is too damped to count as a plasmon. The lowest zero that is sharp, or has little loss, is the plasmon at 20.24 eV.", "Up to 8 eV, the mean ε₂ of the transitions between bands has a local peak of 32 at 2.2 eV. For light polarised across c, the ε₂ of the transitions between bands is already over 1 at 0.3 eV, the lowest energy that is looked at, so no onset is given. A clear window, in which it stays under 1 just above the plasmon, is looked for only where the plasmon lies under 5 eV.", "At 633 nm, by axis, ε is −0.61 + 24i across c and 0.37 + 26i along c.", "The absorption of a small sphere of it in water has no strong, clear peak between 0.5 and 5 eV, but rises to 81 μm² per μm³ by 5 eV. The sphere's plasmon needs ε₁ near −3.5 and a small ε₂.", "From 7.52 eV to 7.57 eV, ε₁ is negative for one polarisation and positive for another. But to count as hyperbolic it has to be larger in size than ε₂ in both, and no such range is 0.05 eV wide. Within that stretch it comes nearest at 7.56 eV, where ε is 0.00 + 3.9i across c and 0.04 + 3.9i along c."]}, "run_times": {"this_property": ["r²SCAN single point with independent-particle optics (20 atoms, 256 k-points, 128-point k-mesh for the optics, 338 bands, k·p interpolation between the k-points): 9.0 min on 4 vCPUs (Intel Xeon)."]}}